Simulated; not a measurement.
{"formula": "HgCd3Se4", "space_group": "P-43m", "property": "Seebeck coefficient against doping and temperature", "of": {"carriers": "holes"}, "method": {"name": "Boltzmann equation at a constant relaxation time, on r²SCAN's bands with spin–orbit coupling and without rVV10", "program": "The DFT code and BoltzTraP2 26.3.1", "known_error": "In our tests on 18 doped crystals with gaps under 1 eV in r²SCAN, it missed 76 measured coefficients by 24 μV/K in the median, and nine in ten by under 100."}, "notes": ["BoltzTraP2 interpolated the bands from 67 k-points that symmetry leaves distinct, and misses further points near the edges by about 1 meV.", "The undoped values hang on the gap, and the coefficient above all on the assumption that electrons and holes have the same relaxation time. At 300 and 600 K they hold only for a perfect crystal, since a real one's defects can outnumber so few carriers. At 300 K the coefficient can be tens of μV/K off, since the sums count no state over 18 kT from the Fermi level.", "Each mass is that of one parabolic band with as many holes and the same conductivity or Seebeck coefficient. Those are of the holes alone, and count the undoped crystal's own among them.", "While one sign of carrier conducts, the coefficient depends on how the relaxation time changes with energy, and not on its length. The second set of values has scattering in proportion to the density of states, which in doped crystals missed measurements by more, nearly always falling short, and sometimes had the wrong sign.", "Doping only moves the Fermi level in the static crystal's bands, which is crude at 10²¹ per cm³. Phonon drag and polarons are left out, and whether the crystal can be so doped or so heated isn't calculated.", "The remaining notes are on the crystal's structure and ground state.", "Without spin–orbit coupling, a narrow gap in r²SCAN+rVV10 of a compound of Sb, Te, Hg or Tl can be too wide as well as too narrow.", "With spin–orbit coupling a gap in r²SCAN+rVV10 is usually too narrow, so it needn't be nearer the real one than the gap without."], "caution": "Some of these results are doubtful; see the notes after them.", "values": {"net_doping_per_cm3": [1e+18, 1e+19, 1e+20, 1e+21], "seebeck_coefficient_microvolt_per_K": {"300 K": [501, 305, 134, 48], "600 K": [526, 409, 223, 96], "900 K": [-108, 417, 289, 138]}, "seebeck_coefficient_with_scattering_by_density_of_states_microvolt_per_K": {"300 K": [442, 249, 86, 16], "600 K": [-389, 291, 155, 41], "900 K": [-284, -295, 170, 70]}, "conductivity_over_relaxation_time_1e18_per_ohm_m_s": {"300 K": [0.038, 0.37, 3.6, 30], "600 K": [0.037, 0.34, 3.3, 30], "900 K": [0.19, 0.35, 3.2, 29]}, "undoped_seebeck_coefficient_microvolt_per_K": {"300 K": -681, "600 K": -334, "900 K": -217}, "undoped_seebeck_coefficient_with_scattering_by_density_of_states_microvolt_per_K": {"300 K": -800, "600 K": -381, "900 K": -243}, "undoped_conductivity_over_relaxation_time_1e18_per_ohm_m_s": {"300 K": 8.9e-05, "600 K": 0.031, "900 K": 0.27}, "undoped_carriers_of_each_sign_per_cm3": {"300 K": 200000000000000.0, "600 K": 8.3e+16, "900 K": 8.5e+17}, "fermi_level_below_the_valence_band_top_eV": {"300 K": [-0.09, -0.02, 0.06, 0.27], "600 K": [-0.23, -0.11, 0.03, 0.25], "900 K": [-0.37, -0.22, -0.03, 0.23]}, "conductivity_mass_in_electron_masses": {"300 K": [0.75, 0.75, 0.79, 0.94], "600 K": [0.82, 0.82, 0.84, 0.95], "900 K": [0.87, 0.87, 0.88, 0.96]}, "seebeck_mass_in_electron_masses": {"300 K": [1.1, 1.1, 1.1, 1.6], "600 K": [1.2, 1.2, 1.3, 1.7], "900 K": [1.4, 1.4, 1.4, 1.8]}, "highest_power_factor_over_relaxation_time_1e10_W_per_m_K2_s": {"300 K": 7.0, "600 K": 28, "900 K": 56}, "doping_at_that_power_factor_per_cm3": {"300 K": 1e+21, "600 K": 1e+21, "900 K": 1e+21}, "seebeck_coefficient_at_that_power_factor_microvolt_per_K": {"300 K": 48, "600 K": 96, "900 K": 138}, "with_a_coefficient_of_at_least_100_microvolt_per_K": {"highest_power_factor_over_relaxation_time_1e10_W_per_m_K2_s": {"300 K": 6.4, "600 K": 27}, "doping_at_that_power_factor_per_cm3": {"300 K": 1e+20, "600 K": 9e+20}, "seebeck_coefficient_at_that_power_factor_microvolt_per_K": {"300 K": 112, "600 K": 100}}, "gap_of_these_bands_eV": 0.5}, "structure": {"cell": {"a": 6.112}, "sites": [["Hg", "1a", 0, 0, 0], ["Cd", "3c", 0, 0.5, 0.5], ["Se", "4e", 0.2516, 0.2516, 0.2516]], "relaxed_in": "r²SCAN+rVV10", "starting_structure": "a calculated one from the Alexandria database"}, "ground_state": {"method": "r²SCAN+rVV10", "program": "dft", "energy_above_hull_meV_per_atom": 9, "magnetic_order": "none"}, "notes_on_the_results": {"notes": ["The undoped crystal's own electrons and holes change the coefficient by 10 μV/K or more up to 10¹⁸ per cm³ at 600 K and up to 10¹⁹ at 900 K, and the second set's often at heavier doping and lower temperature too. Those values, of which some even have their sign reversed, hang on the gap, and on giving electrons and holes the same relaxation time. r²SCAN usually makes a gap too narrow. HSE06 gives these bands a gap of 0.94 eV.", "The bands have a gap of 0.50 eV, against a gap of 0.61 eV without spin–orbit coupling.", "Within 0.3 eV of their top, the valence bands have maxima at Γ (one valley, shared by 2 bands).", "The highest power factor is sought among the dopings of 10¹⁷ to 10²¹ per cm³ that give the coefficient the carriers' own sign, and leave the Fermi level within 0.5 eV of the gap. At 300, 600 and 900 K it is still rising at one of those limits. At 300 and 600 K its coefficient is under 100 μV/K in size, so the carriers' own conduction of heat would leave a poor thermoelectric."]}, "run_times": {"this_property": ["r²SCAN single point, 2 runs (8 atoms): 7 s (54 k-points) and 10 s (256 k-points) on 4 vCPUs (AMD EPYC).", "r²SCAN single point with band energies, 2 runs (8 atoms, 5×5×5 k-mesh): 6 s (bands at 2 k-points) and 14 s (bands at 36 k-points) on 4 vCPUs (AMD EPYC).", "r²SCAN+SOC single point with band energies, 3 runs (8 atoms, 5×5×5 k-mesh): from 16 s (bands at 20 k-points) to 23 s (bands at 44 k-points) on 16 vCPUs (AMD EPYC), summing to 56 s.", "r²SCAN+SOC single point with band energies (8 atoms, 5×5×5 k-mesh, bands at 8 k-points): 27 s on 4 vCPUs (AMD EPYC).", "BoltzTraP2, band interpolation and Boltzmann transport (8 atoms, 18 bands, 67 irreducible k-points): 7 s on 4 vCPUs (AMD EPYC).", "BoltzTraP2, band interpolation and search for valleys (8 atoms, 18 bands, 67 irreducible k-points): 4 s on 4 vCPUs (AMD EPYC).", "Together these used 20 vCPU-minutes."]}}